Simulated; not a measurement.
{"material": "monolayer PbI₂ on Mo(111)", "family": "contacts to monolayer semiconductors", "design": {"channel": "PbI2", "contact": "Mo", "face": "(111)"}, "system": "monolayer PbI₂ on Mo(111)", "channel": "PbI₂", "contact": "Mo", "contact_structure": "bcc", "contact_face": "(111)", "method": "One unstrained sheet on a slab of the contact, relaxed in r²SCAN+rVV10 by our DFT code, with 0.1 eV of Gaussian smearing, from a structure that the learned potential PET-MAD had chosen and relaxed. The Fermi level and the electrostatic potential are from r²SCAN+rVV10 single points in our DFT code. The work of separation is from r²SCAN+rVV10 single points on the whole and its two parts, in our DFT code. The free sheet's HSE06 band edges, from our DFT code, with spin–orbit shifts from HSE06 runs with and without the coupling in our DFT code, are placed by the electrostatic potential at the sheet's innermost atoms. The values are the cells' weighted mean. The check against measurements used spin–orbit shifts from r²SCAN+rVV10 in VASP, and wasn't repeated with the shifts that are used here.", "check_against_measurements": {"summary": "Against published spectra of 18 monolayers on clean conductors (such as those of Bruix et al.), hole barriers were 0.20 eV off (root mean square, and 0.64 at worst), and the change from one channel to another 0.13 eV off, while three monolayer transistors' electron barriers (Xing et al. and Liu et al.) were 0.16 to 0.63 eV under the calculated ones. The change from one contact to another is much less sure: in those spectra it was 0.23 eV off, no better than predicting no change (0.20), and in devices, mostly of thicker flakes that were calculated as one sheet, it was 0.34 eV off against 0.42, a gain that rests on one laboratory's series, with only 5 of 14 large calculated changes measured at half their size or more. One more measured contact gave no result, as its relaxation didn't settle. A later comparison, with one spectrum each of MoSSe, WSSe, PtTe₂, phosphorene, arsenene and PbI₂ (such as that of Sakano et al.), was worse: their hole barriers were 0.38 eV off (0.73 for phosphorene), and a change of channel 0.41 eV, against 0.73 for predicting none. Beyond those, only the dichalcogenides of Mo and W, PtSe₂, InSe and GaSe were compared. The other properties, the metallic compounds and most of the other contacts weren't.", "properties": {"electron barrier": {"bar": "missed, with an error of 0.23 eV in a change of contact in spectra, against 0.20 for predicting no change, though it met the bar in devices and, over all the spectra, for a change of channel", "least_change_taken_as_resolved": "0.45 eV"}, "hole barrier": {"bar": "missed, with an error of 0.23 eV in a change of contact in spectra, against 0.20 for predicting no change, though it met the bar in devices and, over all the spectra, for a change of channel", "least_change_taken_as_resolved": "0.45 eV"}}, "failed": {"a barrier's change between two contacts, against spectra": "an error in a change of 0.23 eV, against a bar of 0.40 and 0.20 for predicting no change, though it beat that against devices"}}, "limits": "This is an ideal, clean and static contact to an undoped sheet, unlike a metal that is evaporated straight onto one. The free sheet's edges are moved rigidly, which leaves out the contact's screening of the gap and the mixing of their states. Barriers read from transistors can be far lower. Only pure Fe, Co and Ni have spin, and no charge density wave is looked for, though a contact's free top layer can relax into one. The sheet can shift one thin slab's work function by up to about 0.3 eV.", "caution": "Some of these results are doubtful; see the notes after them.", "definitions": "The electron barrier is the sheet's conduction edge less the Fermi level, and the hole barrier the Fermi level less its valence edge. The spacing is between the two facing planes of atoms. The work of separation parts the two without letting either relax.", "free_sheet": {"structure": "1T", "lattice_A": [4.556, 4.556], "ionisation_energy_eV": 6.732, "electron_affinity_eV": 4.278}, "values": {"electron_barrier_eV": null, "hole_barrier_eV": null, "work_function_of_slab_underside_eV": 4.14, "vacuum_level_change_on_adding_sheet_eV": -0.438, "rigid_work_of_separation_J_per_m2": 0.755, "spacing_between_outer_planes_A": 2.008}, "cells": [{"contact_thickness": "9 planes", "contact_strains": [0.0247, 0.0247], "area_A2": 17.97, "weight": 0.5, "values": {"electron_barrier_eV": null, "hole_barrier_eV": null, "work_function_of_slab_underside_eV": 4.145, "vacuum_level_change_on_adding_sheet_eV": -0.438, "rigid_work_of_separation_J_per_m2": 0.73, "spacing_between_outer_planes_A": 2.007}, "largest_force_eV_per_A": 0.034, "structure_from_learned_potential": {"cell_A": [[4.556, 0.0, 0.0], [-2.278, 3.945, 0.0], [0.0, 0.0, 26.559]], "symbols": ["I", "Pb", "I", "Mo", "Mo", "Mo", "Mo", "Mo", "Mo", "Mo", "Mo", "Mo"], "positions_A": [[2.285, 2.321, 19.559], [2.277, 5.009, 17.677], [4.558, 3.638, 15.611], [0.005, -0.005, 13.721], [0.001, 2.605, 12.941], [2.278, 1.315, 12.135], [0.0, 0.0, 11.234], [0.0, 2.63, 10.326], [2.278, 1.315, 9.42], [0.0, 0.0, 8.397], [0.0, 2.63, 7.711], [2.278, 1.315, 7.0]]}, "structure_after_dft": {"cell_A": [[4.556, 0.0, 0.0], [-2.278, 3.945, 0.0], [0.0, 0.0, 26.559]], "symbols": ["I", "Pb", "I", "Mo", "Mo", "Mo", "Mo", "Mo", "Mo", "Mo", "Mo", "Mo"], "positions_A": [[2.283, 2.425, 19.668], [2.282, 5.102, 17.8], [4.559, 3.691, 15.662], [0.001, 0.008, 13.655], [0.0, 2.591, 12.923], [2.278, 1.315, 12.109], [0.0, 0.0, 11.203], [0.0, 2.63, 10.262], [2.278, 1.315, 9.409], [0.0, 0.0, 8.354], [0.0, 2.63, 7.681], [2.278, 1.315, 7.0]]}}, {"contact_thickness": "10 planes", "contact_strains": [0.0247, 0.0247], "area_A2": 17.97, "weight": 0.5, "values": {"electron_barrier_eV": null, "hole_barrier_eV": null, "work_function_of_slab_underside_eV": 4.135, "vacuum_level_change_on_adding_sheet_eV": -0.439, "rigid_work_of_separation_J_per_m2": 0.781, "spacing_between_outer_planes_A": 2.009}, "largest_force_eV_per_A": 0.031, "structure_from_learned_potential": {"cell_A": [[4.556, 0.0, 0.0], [-2.278, 3.945, 0.0], [0.0, 0.0, 27.478]], "symbols": ["I", "Pb", "I", "Mo", "Mo", "Mo", "Mo", "Mo", "Mo", "Mo", "Mo", "Mo", "Mo"], "positions_A": [[2.285, 2.276, 20.478], [2.272, 4.961, 18.598], [4.556, 3.585, 16.524], [0.004, -0.008, 14.599], [0.0, 2.611, 13.818], [2.278, 1.315, 13.024], [0.0, 0.0, 12.152], [0.0, 2.63, 11.207], [2.278, 1.315, 10.32], [0.0, 0.0, 9.386], [0.0, 2.63, 8.41], [2.278, 1.315, 7.717], [0.0, 0.0, 7.0]]}, "structure_after_dft": {"cell_A": [[4.556, 0.0, 0.0], [-2.278, 3.945, 0.0], [0.0, 0.0, 27.478]], "symbols": ["I", "Pb", "I", "Mo", "Mo", "Mo", "Mo", "Mo", "Mo", "Mo", "Mo", "Mo", "Mo"], "positions_A": [[2.283, 2.391, 20.573], [2.28, 5.075, 18.694], [4.558, 3.673, 16.562], [0.001, 0.0, 14.553], [0.0, 2.602, 13.785], [2.278, 1.315, 13.003], [0.0, 0.0, 12.092], [0.0, 2.63, 11.219], [2.278, 1.315, 10.26], [0.0, 0.0, 9.411], [0.0, 2.63, 8.377], [2.278, 1.315, 7.706], [0.0, 0.0, 7.01]]}}], "notes_on_the_results": {"why_null": "Values of electron_barrier_eV and hole_barrier_eV that aren't known to be sound are left out.", "notes": ["some of the sheet's atoms lie about a bond's length from the contact's, so mixed states may lie in its gap"]}, "run_times": ["starting structure from the learned potential PET-MAD, 2 runs (12 to 13 atoms): 21 to 23 s each on 16 vCPUs (AMD EPYC, Intel Xeon).", "r²SCAN+rVV10 relaxation in our DFT code, 2 runs (12 to 13 atoms): 36 to 43 s each on 16 vCPUs (AMD EPYC).", "r²SCAN+rVV10 single point in our DFT code, 2 runs (12 to 13 atoms): 31 to 86 s each on 16 vCPUs (AMD EPYC, Intel Xeon).", "r²SCAN+rVV10 single points on the whole and its two parts in our DFT code, 2 runs (12 to 13 atoms): 27 to 103 s each on 16 vCPUs (AMD EPYC, Intel Xeon).", "HSE06 run on the free sheet of PbI₂ for its spin–orbit shifts, without the coupling, started from r²SCAN, in our DFT code (3 atoms): 760 s on 16 vCPUs (Intel Xeon).", "HSE06 run on the free sheet of PbI₂ for its spin–orbit shifts, with the coupling, started from r²SCAN, in our DFT code (3 atoms): 3,174 s on 16 vCPUs (Intel Xeon)."]}